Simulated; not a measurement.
{"series": "Loss of OMe from Mo(OMe)Z5 as a radical, in the gas", "what_changes": "the ligand Z, which stays", "about": "These values are gathered from the members' own records, and the series may have further members that aren't given here. A pair of members is compared in the methods that have both. The methods disagree on it if two put it in opposite orders, each by more than any stated margin, and it's otherwise too close to tell if one is within that margin. Signs are counted likewise. A percentage is null where the mean size is within the margin. Agreement between methods doesn't show that they're right.", "quantities": [{"quantity": "the reaction's enthalpy at 298 K, in kJ/mol", "methods_and_checks": ["Single points, in Gaussian bases, on PBE0-D3(BJ) structures, with shared vibrational and spin–orbit terms. CCSD(T) is in a triple-zeta basis, with MP2's correction to quadruple zeta. A member may never have been made. The check that follows covers only the members that are marked as within it. On 30 measured transition metals' bond enthalpies (nearly all to F, Cl or methyl, and none of them to Zr or Hf), ωB97M-V is off by a mean of 18 kJ/mol (4.8%), and passes the marks that were set beforehand."], "members": [{"member": "MoF5(OMe) (Z = F)", "note": "ωB97M-V's reaction energy is 28 kJ/mol below CCSD(T)'s 285 (both electronic), so the main value is unsure.", "ωB97M-V": 240.5, "PBE0-D3(BJ)": 249.3, "r²SCAN-D4": 288.1, "ωB97M(2)": 272.6, "CCSD(T)": 268.8}, {"member": "MoCl5(OMe) (Z = Cl)", "note": "ωB97M-V's reaction energy is 37 kJ/mol below CCSD(T)'s 210 (both electronic), so the main value is unsure.", "ωB97M-V": 157.8, "PBE0-D3(BJ)": 174.9, "r²SCAN-D4": 208.3, "ωB97M(2)": 205.0, "CCSD(T)": 194.6}, {"member": "Mo(OMe)6 (Z = OMe, methoxo)", "note": "ωB97M-V's reaction energy is 29 kJ/mol below CCSD(T)'s 249 (both electronic), so the main value is unsure.", "ωB97M-V": 206.2, "PBE0-D3(BJ)": 206.9, "r²SCAN-D4": 251.1, "ωB97M(2)": 239.1, "CCSD(T)": 235.1}], "agreement": {"margin": 4.0, "all methods": {"on_each_member's_sign": {"agree": 3, "disagree": 0}, "on_each_pair's_order": {"agree": 3, "disagree": 0}}, "PBE0-D3(BJ) against ωB97M-V": {"on_each_member's_sign": {"agree": 3, "disagree": 0}, "on_each_pair's_order": {"agree": 3, "disagree": 0}, "mean_difference": 8.87, "mean_absolute_difference_as_percent_of_the_mean_size": 4.4, "mean_absolute_difference_in_changes_between_members_as_percent_of_their_mean_size": 19.8}, "r²SCAN-D4 against ωB97M-V": {"on_each_member's_sign": {"agree": 3, "disagree": 0}, "on_each_pair's_order": {"agree": 3, "disagree": 0}, "mean_difference": 47.7, "mean_absolute_difference_as_percent_of_the_mean_size": 23.7, "mean_absolute_difference_in_changes_between_members_as_percent_of_their_mean_size": 6.8}, "ωB97M(2) against ωB97M-V": {"on_each_member's_sign": {"agree": 3, "disagree": 0}, "on_each_pair's_order": {"agree": 3, "disagree": 0}, "mean_difference": 37.4, "mean_absolute_difference_as_percent_of_the_mean_size": 18.6, "mean_absolute_difference_in_changes_between_members_as_percent_of_their_mean_size": 18.3}, "CCSD(T) against ωB97M-V": {"on_each_member's_sign": {"agree": 3, "disagree": 0}, "on_each_pair's_order": {"agree": 3, "disagree": 0}, "mean_difference": 31.3, "mean_absolute_difference_as_percent_of_the_mean_size": 15.6, "mean_absolute_difference_in_changes_between_members_as_percent_of_their_mean_size": 10.3}}}, {"quantity": "the length of the bond that breaks, in Å", "methods_and_checks": ["Relaxed in PBE0-D3(BJ), in the DFT code. On 33 measured gas-phase bond lengths, PBE0-D3(BJ) is off by a mean of 0.009 Å (0.5%), and passes the marks that were set beforehand."], "members": [{"member": "MoF5(OMe) (Z = F)", "PBE0-D3(BJ)": 1.797}, {"member": "MoCl5(OMe) (Z = Cl)", "PBE0-D3(BJ)": 1.805}, {"member": "Mo(OMe)6 (Z = OMe, methoxo)", "PBE0-D3(BJ)": 1.905}]}]}